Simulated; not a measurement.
{"formula": "SnNb5Se8", "space_group": "C2/m", "property": "surface energy and work function", "of": {"face": "(3 1 -3)", "termination": "Nb (out of NbSe2), with Se at 0.20 Å, Se at 1.53 Å, 2 Se (out of NbSe2) at 1.87 Å and SnNb3 at 2.08 Å beneath it as cut"}, "method": {"name": "r²SCAN on a slab", "program": "dft", "known_error": "In our r²SCAN tests, work functions were 0.2 eV too low on average and up to 0.7 (37 faces of 16 crystals), and five elements' mean surface energies within 21% of measurement; compounds' are untested."}, "notes": ["The surface stress is rough: in our test on one face of a metal, it went from 0.8 to 1.9 N/m with the mesh and the thickness.", "The cut isn't flat, but goes round some atoms.", "The cut breaks 10.8 Nb–Se (2.54 to 2.96 Å), 7.7 Sn–Se (3.28 to 3.44 Å), 6.2 Nb–Nb (3.02 to 3.45 Å) and 0.8 Sn–Sn (3.45 Å) bonds per nm², for the two new faces together.", "The slab is bare and stoichiometric. A learned potential (PET-OMat) chose its cut and starting positions, from which r²SCAN relaxed it, with its middle held. A reconstruction may have been missed, and no other thickness was tried.", "The values leave out spin–orbit coupling."], "caution": "Some of these results are doubtful; see the notes after them.", "values": {"surface_energy_J_per_m2": 0.64, "work_function_eV": 3.96, "tensile_surface_stress_averaged_over_directions_N_per_m": 0.3, "outer_atoms_move_out_from_slab_middle_A": {"Nb": -0.38}}, "structure": {"cell": {"a": 18.653, "b": 3.451, "c": 9.376, "beta": 103.19}, "sites": [["Sn", "2a", 0, 0, 0], ["Nb", "2d", 0, 0.5, 0.5], ["Nb", "4i", 0.1404, 0, 0.5015], ["Nb", "4i", 0.2128, 0, 0.8722], ["Se", "4i", 0.0691, 0, 0.6992], ["Se", "4i", 0.2597, 0, 0.3402], ["Se", "4i", 0.3493, 0, 0.9908], ["Se", "4i", 0.4146, 0, 0.6904]], "relaxed_in": "r²SCAN", "starting_structure": "a calculated one from the Materials Project", "slab": {"atoms": 70, "thickness_A": 11.3, "surface_cell": {"a": 10.67, "b": 12.72, "gamma": 107.2}}}, "ground_state": {"method": "r²SCAN", "program": "dft", "energy_above_hull_meV_per_atom": 115, "magnetic_order": "none"}, "notes_on_the_results": {"notes": ["Relaxed in a learned potential, the crystal itself gains a little by distorting, which may have lowered this surface energy by up to 0.05 J/m².", "The slab loses the crystal's weak moments, of up to 0.05 μB, so its energy is counted from the crystal without them. A run can lose moments even where they would lower its energy, so a slab with moments may be lower."]}, "run_times": {"this_property": ["The learned potential PET-OMat, first guess at the structure, which DFT may not use (14 atoms): 9 s on 4 vCPUs (AMD EPYC).", "The learned potential PET-OMat, screening and relaxations of candidate slabs, 4 runs (at most 96 atoms): from 1.8 min (1 face) to 11 min (15 faces) on 16 vCPUs (AMD EPYC), summing to 18 min.", "r²SCAN relaxation in a fixed cell, 5 runs (spin-polarised, cell with vacuum): from 6.4 min (28 atoms, 33 k-points, 7 steps) to 11 min (70 atoms, 12 k-points, 9 steps) on 16 vCPUs, summing to 40 min.", "r²SCAN single point, 15 runs: from 47 s (14 atoms, 768 k-points) to 6.6 min (56 atoms, 32 k-points, spin-polarised, cell with vacuum) on 16 vCPUs (AMD EPYC), summing to 58 min.", "Together these used 31 vCPU-hours.", "These runs were for 4 cuts of its faces together."]}}